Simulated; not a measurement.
{"formula": "Am6MoO12", "space_group": "R-3", "property": "relaxed structure and formation energy", "method": {"name": "r²SCAN", "program": "dft", "known_error": "On compounds of Pa to Cm in our tests, with or without rVV10, it missed over 50 measured formation enthalpies by 0.07 to 0.08 eV per atom and 147 volumes by 2.2% on average."}, "notes": ["DFT took every step of the relaxation. No distortion of lower symmetry was looked for, except any that an order of spins or orbitals brings, so the crystal may be unstable against one.", "The values with spin–orbit coupling rest on a further run, with no atom moved and the spins started along c. All the others leave it out. With Pa to Cm we haven't tested the coupling's effect on the formation energy against measurement, and it can differ much between functionals and between programs.", "The hull is built from a list of measured and predicted phases of these elements, in the same method. Most of those were relaxed by a learned potential and then loosely by DFT, which in a few left the potential's cell as it was.", "In our tests the cohesive energies of 22 transition metals missed by 0.4 eV per atom on average, and a compound carries its elements' errors in proportion.", "In our tests the cohesive energies of Th to Cm missed by up to 1 eV per atom.", "The density takes Am's mass number as 243.", "A label such as O1 counts that element's sites, in the structure's order.", "The formation energy is relative to distorted double hcp Am (antiferromagnetic in r²SCAN, unlike the real metal), bcc Mo and O₂ molecules.", "Our list of phases has no other structure of this formula, so none was compared.", "Nearly all the compounds of Am from which the hull is built are copies of like elements' compounds, so a missing competing phase is likelier than usual.", "A partly filled 5f shell has several states in r²SCAN, and a calculation can end in one that is up to 0.1 eV per atom above the lowest, with another gap and another ranking of the magnetic orders. In our tests against measurement, r²SCAN bound trivalent americium too weakly, by about 0.8 eV for each Am atom, and tetravalent by 0.4. So it can make americium divalent where it really isn't.", "The moments on americium are the spins alone, without the orbital moment. In trivalent americium, the usual kind, the orbital moment cancels the spin, so americium may really have no moment.", "Americium has no stable isotope, so this crystal is radioactive.", "Without a U, r²SCAN can turn an insulating oxide or halide with moments into a metal.", "r²SCAN can give a metal moments that are too large, or that the real one lacks, and can choose the wrong order."], "caution": "Some of these results are doubtful; see the notes after them.", "structure": {"cell": {"a": 9.981, "c": 9.629}, "sites": [["Am", "18f", 0.0485, 0.2573, 0.653], ["Mo", "3a", 0, 0, 0], ["O", "18f", 0.0339, 0.2259, 0.4015], ["O", "18f", 0.0409, 0.1835, 0.8923]], "relaxed_in": "r²SCAN", "before_relaxation": {"source": "a guess, made by putting other elements into another crystal's structure, with its cell estimated from like compounds, by learned potentials and a fit to DFT's volumes", "space_group": "R-3", "cell": {"a": 10.016, "c": 9.613}, "sites": [["Am", "18f", 0.0443, 0.2561, 0.644], ["Mo", "3a", 0, 0, 0], ["O", "18f", 0.0351, 0.2247, 0.402], ["O", "18f", 0.0385, 0.1813, 0.8899]]}}, "values": {"formation_energy_eV_per_atom": -3.075, "energy_above_hull_meV_per_atom": 0, "cohesive_energy_eV_per_atom": 5.89, "band_gap_eV": 0.0, "states_at_fermi_level_per_eV_per_atom": 0.08, "unenhanced_sommerfeld_coefficient_mJ_per_K2_per_mol_of_atoms": 0.18, "density_g_per_cm3": 10.47, "volume_Å3_per_atom": 14.57, "magnetic_order": "ferromagnetic", "kind_of_order_is_decided_in_this_method": true, "net_moment_μB_per_formula_unit": 36.0, "formation_energy_with_spin_orbit_eV_per_atom": -3.128, "band_gap_with_spin_orbit_eV": 0.0, "states_at_fermi_level_with_spin_orbit_per_eV_per_atom": 0.16, "dimensions_of_bonding": 3, "is_polar": false, "nearest_neighbours_Å": {"Mo–O": 1.96, "Am–O": 2.23}, "neighbours": {"Am": "7 O at 2.23 to 2.62 Å", "Mo": "6 O at 1.96 Å [MoO₆ octahedron, angles 85 to 95°]", "O1": "4 Am at 2.23 to 2.44 Å", "O2": "1 Mo at 1.96 Å and 3 Am (1 at 2.41, 1 at 2.50 and 1 at 2.62 Å)"}, "shortest_distances_of_other_pairs_Å": {"Am–Mo": 3.63, "Am–Am": 3.64}, "lowest_mixture_of_other_formulas": [{"formula": "Am7O12", "space_group": "R-3", "share_of_atoms": 0.5, "formation_energy_eV_per_atom": -3.207, "structure_is_by_analogy": true}, {"formula": "Am5Mo2O12", "space_group": "C2/m", "share_of_atoms": 0.5, "formation_energy_eV_per_atom": -2.918, "structure_is_by_analogy": true}], "energy_above_that_mixture_meV_per_atom": -13}, "notes_on_the_results": {"notes": ["The states at the Fermi level are averaged over about 0.1 eV. Its bands overlap so little that this average may be what gives it most of them, so they and the Sommerfeld coefficient are only rough.", "Through its 7 O, Am shares edges with 8 Am and 1 Mo, and corners with 2 Am and 1 Mo. Through its 6 O, Mo shares edges with 6 Am, and corners with 6 Am.", "The relaxed crystal is itself among the listed phases, one built by analogy with a form of Sm₆MoO₁₂.", "The gap depends on the magnetic order: on the k-points of the final runs in r²SCAN, an order with opposed spins at +18.6 meV per Am has a gap of about 0.4 eV, where the given order has none.", "Any gap is under 0.05 eV, as the valence and conduction bands touch or nearly do. They are at most 0.04 eV apart. r²SCAN puts the filled 5f levels of americium too high and the empty ones too low, which can close a gap, and then makes its magnetic order unreliable.", "With spin–orbit coupling any gap is at most 0.02 eV."]}, "run_times": {"relaxation_and_ground_state": ["r²SCAN single point (19 atoms, 54 k-points, spin-polarised): 80 s on 4 vCPUs (Intel Xeon).", "r²SCAN single point, 17 runs (spin-polarised): from 11 s (19 atoms, 81 k-points, light settings) to 12 min (76 atoms, 81 k-points) on 16 vCPUs, summing to 21 min.", "r²SCAN relaxation, 3 runs (spin-polarised): from 96 s (38 atoms, 50 k-points, 5 steps) to 7.8 min (76 atoms, 25 k-points, 7 steps) on 16 vCPUs (AMD EPYC), summing to 12 min.", "r²SCAN single point with band energies, 3 runs (19 atoms, 324 k-points, spin-polarised): from 49 s (bands at 14 k-points) to 89 s (bands at 158 k-points) on 16 vCPUs (AMD EPYC), summing to 3.2 min.", "r²SCAN single point with density of states (19 atoms, 81 k-points, 648-point k-mesh for the density of states, spin-polarised): 34 s on 16 vCPUs (AMD EPYC).", "r²SCAN+SOC single point with density of states (19 atoms, 81 k-points, 648-point k-mesh for the density of states): 5.3 min on 16 vCPUs (AMD EPYC).", "r²SCAN+SOC single point with band energies (19 atoms, 81 k-points, bands at 16 k-points): 2.3 min on 16 vCPUs (AMD EPYC).", "Together these used 12 vCPU-hours."]}}